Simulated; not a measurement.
{"formula": "SrAgAs", "space_group": "I4_1md", "property": "Bader charges", "method": {"name": "r²SCAN+rVV10, with Bader's analysis of the density", "program": "our DFT code", "known_error": "In our tests on over 100 crystals, our DFT code's and VASP's mean charges of an element differed by 0.01 e in the median, and by about 0.3 e at most, in perchlorates, where our DFT code's match a calculation with all the electrons."}, "notes": ["A Bader charge is not an oxidation state: in a salt it's usually smaller, and in an alloy it also counts how the atoms share the space.", "Our own script averages the atoms' charges, and gives any maximum of the density on a bond between two like atoms of a non-metal or metalloid to those atoms.", "Electrons between the atoms, as in an electride, count as an atom's unless the density has a maximum there."], "caution": "The crystal's structure or ground state is in some doubt; see the notes after the results.", "values": {"mean_charges_e": {"Sr": 1.45, "Ag": -0.32, "As": -1.13}, "mean_basin_volumes_Å3": {"Sr": 19.8, "Ag": 24.9, "As": 30.5}}, "structure": {"cell": {"a": 4.39, "c": 15.626}, "sites": [["Sr", "4a", 0, 0, 0], ["Ag", "4a", 0, 0, 0.4163], ["As", "4a", 0, 0, 0.5816]], "relaxed_in": "r²SCAN+rVV10", "starting_structure": "a calculated one from the Alexandria database"}, "ground_state": {"method": "r²SCAN+rVV10", "program": "our DFT code", "energy_above_hull_meV_per_atom": 75, "magnetic_order": "none"}, "notes_on_the_results": {"notes": ["The remaining notes are on the crystal's structure and ground state.", "The crystal lies 75 meV per atom above another structure of this formula, a measured one (COD 7209311) in space group P6_3/mmc.", "The ground state's bands, in r²SCAN+rVV10, touch or overlap only slightly, and that functional can close a real gap."]}, "run_times": {"this_property": ["Our DFT code, r²SCAN+rVV10 single point with Bader charges (6 atoms, 576 k-points): 46 s on 4 vCPUs (Intel Xeon)."]}}